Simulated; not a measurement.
{"formula": "Mg5WIr6", "space_group": "Immm", "property": "electric field gradients and quadrupole couplings", "method": {"name": "r²SCAN", "program": "dft", "known_error": "These runs use's own PAW data, which differ from the ground state's."}, "notes": ["The gradients are for atoms at rest. Vzz is the tensor's principal value of largest size. A coupling is the size of eQVzz/h, for the isotope's tabulated quadrupole moment Q (Stone, IAEA, INDC(NDS)-0833, 2021). A site's number counts its element's sites in the structure's order.", "Spin–orbit coupling is left out, which can move the gradients at and beside W and Ir. In our tests it moved some heavy elements' by next to nothing, and Bi's in Bi₂Se₃ by over half.", "We haven't compared a gradient at W with measurement, so the known error doesn't cover it."], "caution": "Some of these results are doubtful; see the notes after them.", "values": {"sites": {"Mg1": {"Vzz_1e21_V_per_m2": -0.62, "asymmetry": 0.85, "isotope": "25Mg", "quadrupole_coupling_size_MHz": 2.96, "highest_NQR_line_MHz": 0.803}, "Mg2": {"Vzz_1e21_V_per_m2": 0.31, "asymmetry": 0.35, "isotope": "25Mg", "quadrupole_coupling_size_MHz": 1.48, "highest_NQR_line_MHz": 0.435}, "Mg3": {"Vzz_1e21_V_per_m2": 0.07, "asymmetry": 0.87, "isotope": "25Mg", "quadrupole_coupling_size_MHz": 0.321, "highest_NQR_line_MHz": 0.087}, "W": {"Vzz_1e21_V_per_m2": 2.88, "asymmetry": 0.23}, "Ir1": {"Vzz_1e21_V_per_m2": -4.33, "asymmetry": 0.21, "Vzz_axis": "along c", "isotope": "191Ir", "quadrupole_coupling_size_MHz": 85.4, "highest_NQR_line_MHz": 43.0}, "Ir2": {"Vzz_1e21_V_per_m2": 5.84, "asymmetry": 0.02, "Vzz_axis": "at 12° to its shortest bond (to W)", "isotope": "191Ir", "quadrupole_coupling_size_MHz": 115, "highest_NQR_line_MHz": 57.6}}}, "structure": {"cell": {"a": 4.379, "b": 6.197, "c": 13.072}, "sites": [["Mg", "2a", 0, 0, 0], ["Mg", "4i", 0, 0, 0.3288], ["Mg", "4j", 0.5, 0, 0.1666], ["W", "2d", 0.5, 0, 0.5], ["Ir", "4h", 0, 0.2405, 0.5], ["Ir", "8l", 0, 0.2553, 0.1623]], "relaxed_in": "r²SCAN", "starting_structure": "a guess, made by putting other elements into another crystal's structure, and relaxing or resizing it with learned potentials"}, "ground_state": {"method": "r²SCAN", "program": "dft", "energy_above_hull_meV_per_atom": 0, "magnetic_order": "none"}, "notes_on_the_results": {"notes": ["At Ir1, a coarser mesh of k-points changes the gradient by 16%.", "By Löwdin's projections in the DFT code, Ir1's d orbitals hold 8.31 electrons, and dxy + dx²−y² − (dxz + dyz)/2 − dz² is −0.21, with z along the axis of Vzz; Ir2's d orbitals hold 8.43 electrons, and dxy + dx²−y² − (dxz + dyz)/2 − dz² is +0.21, with z along the axis of Vzz. These counts move charge from anions to cations, so they compare only between sites with like neighbours, and to about 0.03 electron. A positive imbalance makes Vzz more positive, but uneven p orbitals, which aren't counted, often outweigh it.", "The gradient at Ir1 and Ir2 is less sure than the known error says.", "At Mg1, Mg2, Mg3 and W, a coarser mesh of k-points may change the gradient by up to a quarter, or by 0.04 × 10²¹ V/m² where it is small.", "Where the asymmetry is near 1, Vzz's sign and axis say little."]}, "run_times": {"this_property": ["r²SCAN single point with electric field gradients (12 atoms, 1,125 k-points): 53 s on 4 vCPUs (Intel Xeon).", "r²SCAN single point with electric field gradients on a coarser k-mesh as a check (12 atoms, 480 k-points): 53 s on 4 vCPUs (Intel Xeon).", "r²SCAN single point (12 atoms, 480 k-points): 34 s on 4 vCPUs (AMD EPYC).", "Together these used 9.3 vCPU-minutes."]}}